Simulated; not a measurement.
{"material": "amorphous Si₈₂C₁₃H₅ at 2.336 g/cm³", "family": "covalent amorphous films", "design": {"base": "Si", "second": "H", "second_percent": 5, "third": "C", "third_percent": 13, "fourth": null, "fourth_percent": 0, "packing": 99}, "nominal_atomic_percent": {"C": 13.0, "H": 5.0, "Si": 82.0}, "method": "One cell of this glass, which learned potentials quenched from the melt and DFT then relaxed. One cell's values scatter about the glass's. Springs hindered gas molecules from forming while it was hot, and where there is Si they also hinder any O from bonding to C or H. The density is an input. So fast a quench leaves far more dangling bonds than a real film has, and the composition may really crystallise or unmix. VASP then calculated the cells in r²SCAN+rVV10 at one k-point, without spin. A cell counts as relaxed if no force is over 0.15 eV/Å. A learned potential proposes how the ions follow a strain or a field, and directions in which it slides are pinned. That can leave one cell's modulus a fifth too high. The moduli are Voigt's averages, an upper bound. Neighbours are counted within 0.4 Å of the sum of their covalent radii but not across four-membered rings, and their means are over the atoms other than hydrogen. The mean bond length averages each kind of bond's median, and leaves out bonds to hydrogen. The formation energy is from the elements' crystals and molecules, whose runs had their own cutoff and k-meshes, with no correction. The electrons' responses are plain r²SCAN's. The spectrum is of independent electrons on a finer mesh, with the empty bands raised by HSE06's shift. The index is at 633 nm, from ε∞ in a finite field, with that spectrum's dispersion. A defect's absorption can pull a cell's index below √ε∞.", "check_against_measurements": {"summary": "Against measurements on deposited films, at their measured densities, this method's mean error, and its root-mean-square error in a change, were: Young's modulus 15% high and 31% (9 cases, and 4 with no value); index 31% high and 76% (10 cases, and 7 with no value); dielectric constant κ 4% low and 23% (13 cases, and 1 with no value). Over amorphous materials of all sorts, they were 1% high and 2% for 50 bond lengths, and 1% high and 13% for 53 coordination numbers. The index did no better than predicting no change. No formation energy or thermal conductivity was compared.", "properties": {"Young's modulus": {"bar": "missed, with an error in a change of 31%, against a bar of 22% and 143% for predicting no change", "least_change_taken_as_resolved": "37%"}, "dielectric constant κ": {"bar": "missed, with an error in a change of 23%, against a bar of 15% and 40% for predicting no change", "least_change_taken_as_resolved": "27%"}, "mean bond length": {"bar": "missed, with an error in a change of 2.7% among films, against a bar of 2% and 22% for predicting no change", "least_change_taken_as_resolved": "4%"}, "mean coordination number": {"bar": "missed, with an error in a change of 13% (15% among films), against a bar of 10% and 69% for predicting no change", "least_change_taken_as_resolved": "17%"}}, "failed": {"refractive index": "an error in a change of 76%, against a bar of 3.5% and 18% for predicting no change"}}, "atoms_in_the_cell": {"C": 13, "H": 6, "Si": 85}, "density_g_per_cm3": 2.336, "youngs_modulus_gpa": 127.762, "mean_coordination": 3.969, "mean_bond_length_angstrom": 2.249, "formation_energy_ev_per_atom": 0.268, "pressure_gpa": -1.641, "static_dielectric_constant": 16.105, "refractive_index": 4.047, "bulk_modulus_gpa": 77.738, "shear_modulus_gpa": 52.102, "electronic_dielectric_constant": 13.977, "hse06_gap_between_levels_at_gamma_ev": 0.694, "failures": [], "structure_from_the_learned_potential": {"cubic_cell_side_angstrom": 12.192, "positions_angstrom": {"C": [[6.139, 8.146, 10.516], [9.15, 11.946, 8.278], [10.145, 10.963, 1.019], [10.376, 8.662, 10.643], [1.174, 9.269, 10.326], [11.241, 9.788, 7.751], [8.558, 6.261, 10.005], [10.883, 6.819, 8.199], [8.955, 10.186, 5.712], [11.262, 11.167, 10.456], [8.041, 10.742, 10.701], [8.362, 8.826, 8.372], [0.452, 7.778, 5.816]], "H": [[9.806, 4.454, 4.688], [6.011, 1.554, 6.108], [5.542, 11.367, 11.289], [1.894, 3.39, 11.867], [10.593, 7.539, 0.863], [2.402, 8.729, 7.954]], "Si": [[1.196, 0.632, 1.331], [6.815, 11.092, 12.039], [1.479, 1.859, 3.445], [10.846, 0.679, 5.795], [9.162, 8.294, 5.464], [3.524, 11.579, 9.113], [10.819, 0.181, 9.152], [5.385, 10.454, 6.271], [11.648, 2.037, 0.424], [1.557, 4.026, 2.475], [3.91, 9.596, 0.786], [5.516, 8.096, 6.1], [11.142, 8.104, 6.845], [2.1, 0.148, 7.398], [1.109, 7.388, 10.838], [6.993, 5.603, 0.777], [2.694, 8.68, 2.572], [0.752, 10.956, 11.288], [2.812, 9.392, 9.47], [6.786, 4.919, 5.086], [5.052, 4.549, 6.636], [7.085, 6.743, 10.965], [3.627, 1.394, 4.326], [0.545, 6.379, 8.749], [7.577, 2.29, 9.001], [6.165, 9.458, 1.453], [3.29, 5.265, 1.369], [3.325, 3.36, 5.69], [8.961, 1.31, 7.207], [7.656, 12.084, 9.354], [2.607, 0.464, 10.949], [5.007, 0.571, 2.552], [12.056, 11.534, 7.347], [2.16, 10.388, 4.117], [11.986, 10.607, 1.312], [9.803, 10.385, 11.351], [7.507, 3.011, 3.825], [9.831, 0.723, 1.264], [7.352, 1.254, 5.502], [1.841, 7.374, 7.062], [0.205, 9.252, 4.638], [4.36, 8.288, 10.94], [1.099, 3.964, 8.914], [11.49, 4.197, 1.844], [2.253, 5.13, 4.45], [0.182, 6.17, 4.833], [6.013, 4.046, 8.718], [9.284, 7.963, 3.112], [8.856, 4.167, 0.513], [10.639, 2.03, 10.502], [7.082, 9.431, 9.625], [10.978, 4.459, 5.604], [11.098, 7.294, 11.678], [11.052, 3.99, 9.495], [6.872, 11.055, 2.948], [3.428, 11.641, 5.597], [8.44, 2.437, 11.127], [0.373, 8.528, 2.372], [3.421, 11.983, 0.878], [0.033, 2.459, 5.31], [5.819, 6.819, 4.098], [7.134, 7.436, 2.262], [4.055, 6.642, 7.141], [10.409, 10.862, 4.582], [5.724, 11.017, 8.501], [2.475, 2.914, 10.572], [9.235, 10.38, 2.564], [3.635, 6.623, 3.261], [9.938, 5.393, 11.015], [5.211, 4.098, 0.689], [9.362, 10.239, 7.544], [7.61, 0.996, 0.559], [1.615, 2.503, 7.065], [6.255, 2.357, 1.883], [11.645, 9.572, 9.586], [10.123, 5.106, 7.699], [9.57, 2.923, 2.495], [9.532, 7.684, 9.324], [3.223, 6.276, 11.387], [4.452, 4.256, 10.606], [7.864, 5.558, 8.338], [7.352, 11.082, 5.194], [7.593, 7.598, 7.097], [0.402, 11.771, 3.359], [11.279, 6.571, 2.711]]}}, "structure_relaxed_by_dft": {"cubic_cell_side_angstrom": 12.192, "positions_angstrom": {"C": [[6.153, 8.116, 10.537], [9.143, 11.949, 8.253], [10.132, 10.985, 1.019], [10.376, 8.678, 10.643], [1.185, 9.287, 10.33], [11.252, 9.792, 7.741], [8.574, 6.246, 10.022], [10.897, 6.828, 8.215], [8.954, 10.168, 5.714], [11.259, 11.19, 10.449], [8.024, 10.747, 10.687], [8.36, 8.812, 8.371], [0.445, 7.778, 5.809]], "H": [[9.769, 4.532, 4.639], [5.952, 1.481, 6.107], [5.5, 11.312, 11.268], [1.923, 3.372, 11.883], [10.578, 7.574, 0.848], [2.358, 8.835, 7.879]], "Si": [[1.231, 0.566, 1.298], [6.789, 11.09, 12.025], [1.469, 1.829, 3.482], [10.824, 0.687, 5.788], [9.143, 8.268, 5.467], [3.526, 11.574, 9.059], [10.808, 0.188, 9.124], [5.393, 10.401, 6.284], [11.645, 2.003, 0.382], [1.584, 3.993, 2.471], [3.889, 9.566, 0.776], [5.483, 8.05, 6.158], [11.131, 8.098, 6.84], [2.083, 0.154, 7.368], [1.122, 7.402, 10.866], [7.028, 5.589, 0.818], [2.709, 8.657, 2.58], [0.756, 11.011, 11.249], [2.83, 9.376, 9.453], [6.905, 4.985, 5.182], [5.049, 4.621, 6.623], [7.114, 6.72, 11.0], [3.632, 1.384, 4.345], [0.564, 6.428, 8.756], [7.582, 2.299, 8.977], [6.155, 9.448, 1.437], [3.318, 5.261, 1.378], [3.362, 3.371, 5.694], [8.942, 1.319, 7.172], [7.654, 12.095, 9.329], [2.654, 0.481, 10.902], [4.999, 0.579, 2.551], [12.047, 11.545, 7.325], [2.179, 10.372, 4.108], [11.981, 10.647, 1.32], [9.794, 10.404, 11.341], [7.454, 3.025, 3.866], [9.789, 0.735, 1.214], [7.307, 1.236, 5.5], [1.861, 7.412, 7.058], [0.187, 9.271, 4.639], [4.37, 8.28, 10.943], [1.116, 4.015, 8.897], [11.482, 4.072, 1.898], [2.259, 5.097, 4.453], [0.202, 6.168, 4.824], [6.014, 4.041, 8.68], [9.265, 7.963, 3.114], [8.893, 4.147, 0.525], [10.638, 2.029, 10.448], [7.075, 9.41, 9.612], [10.935, 4.495, 5.571], [11.105, 7.303, 11.674], [11.06, 3.985, 9.465], [6.85, 11.014, 2.968], [3.448, 11.617, 5.599], [8.438, 2.455, 11.109], [0.382, 8.543, 2.386], [3.473, 11.988, 0.836], [12.183, 2.476, 5.315], [5.807, 6.806, 4.14], [7.103, 7.432, 2.295], [4.079, 6.68, 7.431], [10.382, 10.861, 4.601], [5.73, 11.006, 8.503], [2.488, 2.946, 10.559], [9.242, 10.377, 2.576], [3.642, 6.599, 3.285], [9.982, 5.384, 11.015], [5.228, 4.103, 0.682], [9.352, 10.231, 7.544], [7.566, 1.003, 0.513], [1.609, 2.529, 7.042], [6.262, 2.363, 1.891], [11.644, 9.583, 9.582], [10.12, 5.118, 7.686], [9.526, 2.826, 2.579], [9.528, 7.682, 9.332], [3.217, 6.274, 11.41], [4.48, 4.268, 10.597], [7.874, 5.551, 8.327], [7.34, 11.061, 5.211], [7.594, 7.577, 7.086], [0.449, 11.795, 3.368], [11.281, 6.59, 2.685]]}}, "run_times": ["melt and quenches on learned NEPs in LAMMPS, and an anneal on PET-MAD-S 1.6, 6 runs (102 to 108 atoms): 5,771 to 8,025 s each on 4 vCPUs (AMD EPYC).", "r²SCAN+rVV10 relaxation in VASP, 6 runs (102 to 108 atoms): 440 to 1,539 s each on 16 vCPUs (AMD EPYC).", "r²SCAN response to a field in VASP, 2 runs (102 to 104 atoms): 1,753 to 2,241 s each on 16 vCPUs (AMD EPYC).", "r²SCAN+rVV10 force constants in VASP, 2 runs (102 to 104 atoms): 804 to 1,082 s each on 16 vCPUs (AMD EPYC).", "r²SCAN+rVV10 elastic constants in VASP, 6 runs (102 to 108 atoms): 709 to 1,501 s each on 16 vCPUs (AMD EPYC, Intel Xeon).", "HSE06 levels in VASP, 4 runs (102 to 104 atoms): 110 to 150 s each on 16 vCPUs (AMD EPYC).", "r²SCAN optical spectrum in VASP, 4 runs (102 to 104 atoms): 602 to 1,477 s each on 16 vCPUs (AMD EPYC).", "r²SCAN response to a field in VASP, with no result, 2 runs: 87 to 91 s each on 16 vCPUs (AMD EPYC)."]}